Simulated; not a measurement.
{"formula": "Y2Pt5Ga", "space_group": "I4mm", "property": "optical response and colour of a metal", "method": {"name": "r²SCAN", "program": "dft", "known_error": "In our tests on 21 metals, its reflectance near 633 nm missed the measured one by 4 percentage points in the median, but by 19 to 28 in copper, TiN and AuAl₂, and in an earlier test by 38 in VN."}, "notes": ["The spectrum is that of independent particles, without local fields or spin–orbit coupling. The free electrons' damping isn't calculated, but taken as 0.1 eV. The transitions between bands are smeared by 0.1 eV, and their lifetimes, which would smooth peaks and dips, are left out.", "A reflectance is a flat surface's at normal incidence, and the colour is that of its mirror reflection in daylight. They and ε are means over polarisations. The film is free-standing and has that mean ε, and the sunlight is AM1.5G. The sphere is far smaller than the wavelength, and a value for a range is a mean over photon energy.", "The lowest plasmon is taken as the first energy at which ε₁ rises through zero with an ε₂ under 2, or under 5 if that zero is sharp. The strongest peak of energy loss can lie far higher. Over 8 eV ε₁ often grazes zero, so the plasmon can be many eV wide, and another zero could have counted. Its energy hasn't been tested against measurement."], "values": {"unscreened_plasma_energy_of_free_electrons_eV": 3.36, "polarisation_of_plasmon_and_onset": "none, as they are those of the mean ε", "lowest_plasmon_eV": 12.68, "interband_onset_eV": null, "reflectance_percent": {"450 nm": 57, "550 nm": 60, "633 nm": 60, "650 nm": 60}, "permittivity_at_633_nm": {"ε1": -0.09, "ε2": 30}, "interband_ε2": {"0.5 eV": 58, "0.75 eV": 40, "1 eV": 37, "1.25 eV": 41, "1.5 eV": 30, "2 eV": 29, "3 eV": 14, "5 eV": 8.5}, "plasmonic_quality_−ε1/ε2_at_633_nm": 0.0, "colour_CIELAB": {"L*": 82, "a*": -2, "b*": 2, "C*": 3}, "sunlight_absorbed_by_an_opaque_piece_percent": 40, "daylight_through_a_10_nm_film_percent": 16, "width_of_hyperbolic_range_eV": 0.0, "absorption_of_a_small_sphere_in_water_um2_per_um3": {"400 to 700 nm": 13, "700 to 1350 nm": 3.7}, "mean_interband_ε2_from_800_to_2500_nm": 39}, "structure": {"cell": {"a": 5.867, "c": 8.314}, "sites": [["Y", "4b", 0, 0.5, 0], ["Pt", "2a", 0, 0, 0.0019], ["Pt", "8c", 0.2392, 0.2392, 0.2557], ["Ga", "2a", 0, 0, 0.5986]], "relaxed_in": "r²SCAN", "starting_structure": "a calculated one from the Alexandria database"}, "ground_state": {"method": "r²SCAN", "program": "dft", "energy_above_hull_meV_per_atom": 106, "magnetic_order": "none"}, "notes_on_the_results": {"notes": ["The free electrons' plasma energy is 3.36 eV (3.3 across c and 3.4 along c). The mean ε₁ first rises through zero at 0.37 eV, but with an ε₂ of 76 that is too damped to count as a plasmon. The lowest zero that is sharp, or has little loss, is the plasmon at 12.68 eV.", "Up to 8 eV, the mean ε₂ of the transitions between bands has a local peak of 60 at 0.5 eV. It is already over 1 at 0.3 eV, the lowest energy that is looked at, so no onset is given. A clear window, in which it stays under 1 just above the plasmon, is looked for only where the plasmon lies under 5 eV.", "At 633 nm, by axis, ε is 1.8 + 29i across c and −3.9 + 32i along c. Depending on the polarisation, it reflects 58% across c and 63% along c, a contrast of 5 points.", "The absorption of a small sphere of it in water has no strong, clear peak between 0.5 and 5 eV, but rises to 61 μm² per μm³ by 5 eV. The sphere's plasmon needs ε₁ near −3.5 and a small ε₂.", "From 0.43 eV to 0.84 eV, ε₁ is negative for one polarisation and positive for another, and that is the widest of several such stretches. But to count as hyperbolic it has to be larger in size than ε₂ in both, and no such range is 0.05 eV wide. Within that stretch it comes nearest at 0.68 eV, where ε is 20 + 43i across c and −17 + 44i along c."]}, "run_times": {"this_property": ["r²SCAN single point with independent-particle optics (8 atoms, 432 k-points, 141 bands, k·p interpolation between the k-points): 2.1 min on 4 vCPUs (Intel Xeon)."]}}